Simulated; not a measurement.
{"formula": "Li3La2CeS6", "space_group": "C2/m", "property": "relaxed structure and formation energy", "method": {"name": "r²SCAN", "program": "dft", "known_error": "On compounds other than oxides and halides in our tests, it missed measured formation enthalpies by 0.06 eV per atom and volumes by 1.6% on average. Its competing phases and elements may have used any of our builds. Put on one zero, their energies agreed within 0.13 meV per atom in nine of ten, but about one magnetic run in fifty ended in another state."}, "notes": ["A learned potential took the relaxation's first steps, and DFT finished it. No distortion of lower symmetry was looked for, except any that an order of spins or orbitals brings, so the crystal may be unstable against one.", "The hull is built from a list of measured and predicted phases of these elements, in the same method. Most of those were relaxed by a learned potential and then loosely by DFT, which in a few left the potential's cell as it was.", "A label such as Li1 counts that element's sites, in the structure's order.", "The formation energy is relative to bcc Li, double hcp La, fcc Ce and orthorhombic S₈.", "Our list of phases has no other structure of this formula, so none was compared.", "r²SCAN leaves the 4f electron of trivalent Ce at the Fermi level, which can make an insulator a metal. A partly filled 4f shell has several states in r²SCAN, and a calculation can end in one that is up to 0.1 eV per atom above the lowest.", "Beside the open 4f shell of trivalent Ce, Eu or Yb, the gap in r²SCAN usually opens at the 4f levels, and was 4 to 8 times too narrow in our tests on five oxides.", "r²SCAN can choose the wrong magnetic order, or give one to a crystal that really has none.", "The moment on Ce is the spin alone, without the orbital moment, which opposes the spin and is usually larger."], "caution": "Some of these results are doubtful; see the notes after them.", "structure": {"cell": {"a": 7.172, "b": 12.439, "c": 6.641, "beta": 110.99}, "sites": [["Li", "2a", 0, 0, 0], ["Li", "4g", 0, 0.3402, 0], ["La", "4h", 0, 0.1672, 0.5], ["Ce", "2d", 0, 0.5, 0.5], ["S", "4i", 0.2549, 0, 0.7563], ["S", "8j", 0.2499, 0.3352, 0.7565]], "relaxed_in": "r²SCAN", "before_relaxation": {"source": "a calculated one from the Alexandria database", "space_group": "C2/m", "cell": {"a": 7.15, "b": 12.404, "c": 6.618, "beta": 110.99}, "sites": [["Li", "2a", 0, 0, 0], ["Li", "4g", 0, 0.3411, 0], ["La", "4h", 0, 0.1673, 0.5], ["Ce", "2d", 0, 0.5, 0.5], ["S", "4i", 0.2565, 0, 0.756], ["S", "8j", 0.2492, 0.3362, 0.7572]]}}, "values": {"formation_energy_eV_per_atom": -2.073, "energy_above_hull_meV_per_atom": 56, "cohesive_energy_eV_per_atom": 4.93, "band_gap_eV": 0.71, "gap_is_direct": true, "least_direct_gap_eV": 0.71, "density_g_per_cm3": 3.79, "volume_Å3_per_atom": 23.05, "magnetic_order": "ferromagnetic", "kind_of_order_is_decided_in_this_method": false, "net_moment_μB_per_formula_unit": 1.0, "dimensions_of_bonding": 3, "is_polar": false, "nearest_neighbours_Å": {"Li–S": 2.76, "Ce–S": 2.85, "La–S": 2.88}, "neighbours": {"Li1": "6 S (4 at 2.82 and 2 at 2.84 Å) [LiS₆ octahedron, angles 85 to 95°]", "Li2": "6 S (2 at 2.76, 2 at 2.81 and 2 at 2.92 Å) [LiS₆ octahedron, angles 83 to 95°]", "La": "6 S (4 at 2.88 and 2 at 2.89 Å) [LaS₆ octahedron]", "Ce": "6 S at 2.85 Å [CeS₆ octahedron]", "S1": "3 Li (2 at 2.76 and 1 at 2.84 Å), 1 Ce at 2.85 Å and 2 La at 2.89 Å", "S2": "3 Li (1 at 2.81, 1 at 2.82 and 1 at 2.92 Å), 1 Ce at 2.85 Å and 2 La at 2.88 Å"}, "shortest_distances_of_other_pairs_Å": {"Li–Ce": 3.87, "Li–La": 3.92, "Li–Li": 3.98}, "lowest_mixture_of_other_formulas": [{"formula": "LiLaS2", "space_group": "P2_1/c", "share_of_atoms": 0.667, "formation_energy_eV_per_atom": -2.147, "structure_is_from": "Alexandria"}, {"formula": "LiCeS2", "space_group": "Pnma", "share_of_atoms": 0.333, "formation_energy_eV_per_atom": -2.09, "structure_is_by_analogy": true}], "energy_above_that_mixture_meV_per_atom": 56}, "notes_on_the_results": {"notes": ["The lowest orders that were compared lie within 1 meV per magnetic atom of each other, so in this method the crystal would order only below about 10 K, if at all, unless other pairs of spins couple more strongly.", "Through its 6 S, each Li shares edges with 6 Li, 4 La and 2 Ce, and corners with 4 La and 2 Ce. Through its 6 S, La shares edges with 6 Li, 3 La and 3 Ce, and corners with 6 Li. Through its 6 S, Ce shares edges with 6 Li and 6 La, and corners with 6 Li.", "The magnetic order is undecided, since the lowest states are too close to rank with confidence.", "The band gap is direct, at the zone-boundary point k = (0, 1, 0). Both edges of the gap belong to the majority spin. The valence bands are as high at Γ, to within 0.01 eV. The conduction bands are as low at the zone-boundary point k = (0.5, 0.5, −0.5), to within 0.01 eV. Here k is in the reciprocal axes of the conventional cell."]}, "run_times": {"relaxation_and_ground_state": ["The learned potential PET-MAD, first guess at the structure, which DFT may not use (12 atoms): 12 s on 4 vCPUs (AMD EPYC).", "r²SCAN single point, 5 runs (12 atoms): from 16 s (80 k-points, light settings) to 27 s (80 k-points, spin-polarised, light settings) on 4 vCPUs (Intel Xeon), summing to 1.9 min.", "r²SCAN single point, 6 runs (spin-polarised): from 15 s to 23 s (both of those: 24 atoms, 40 k-points, light settings) on 16 vCPUs (Intel Xeon), summing to 1.8 min.", "r²SCAN relaxation, 4 runs (spin-polarised): from 14 s (12 atoms, 160 k-points, 2 steps) to 42 s (24 atoms, 80 k-points, 2 steps) on 16 vCPUs (Intel Xeon), summing to 1.8 min.", "r²SCAN single point with band energies, 2 runs (12 atoms, 160 k-points, spin-polarised): 20 s (bands at 18 k-points) and 33 s (bands at 150 k-points) on 16 vCPUs (Intel Xeon).", "Together these used 81 vCPU-minutes."]}}